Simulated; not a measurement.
{"formula": "Ag4AuBr5", "space_group": "R3m", "property": "effective masses", "method": {"name": "r²SCAN+rVV10 without spin–orbit coupling or phonons, as the bare bands' conductivity masses, averaged over each edge's carriers at 300 K", "program": "The DFT code and BoltzTraP2 26.3.1"}, "notes": ["A carrier's mass is the harmonic mean over directions.", "The distance to the next band is the least at one k-point, among the states within 0.1 eV of the edge.", "Spin–orbit coupling on its heavy atoms can change the masses markedly.", "Spin–orbit coupling splits a degenerate valence top, and can make the holes' density-of-states mass lighter.", "Values are capped at 50 mₑ. A heavier mass is only rough, and the interpolation's noise can make it far too light.", "The remaining notes are on the crystal's structure and ground state.", "The ground state's two gaps alone don't show whether spin–orbit coupling has inverted the bands.", "r²SCAN+rVV10 puts Cu's and Ag's filled d levels too high, so such a compound's gap is typically 1 to 2 eV too narrow, and can close.", "With spin–orbit coupling a gap in r²SCAN+rVV10 is usually too narrow, unless the bands are inverted, so it needn't be nearer the real one than the gap without."], "caution": "Some of these results are doubtful; see the notes after them.", "structure": {"cell": {"a": 4.483, "c": 49.907}, "sites": [["Ag", "3a", 0, 0, 0], ["Ag", "3a", 0, 0, 0.1984], ["Ag", "3a", 0, 0, 0.4003], ["Ag", "3a", 0, 0, 0.5991], ["Au", "3a", 0, 0, 0.7938], ["Br", "3a", 0, 0, 0.0553], ["Br", "3a", 0, 0, 0.2536], ["Br", "3a", 0, 0, 0.4559], ["Br", "3a", 0, 0, 0.6544], ["Br", "3a", 0, 0, 0.8524]], "relaxed_in": "r²SCAN+rVV10", "starting_structure": "a calculated one from the Alexandria database"}, "values": {"electron_mass_mₑ": 0.13, "electron_masses_by_direction_mₑ": {"in the ab plane": 0.093, "along c": 0.53}, "electron_density_of_states_mass_mₑ": 0.14, "effective_density_of_conduction_states_at_300_K_per_cm3": 1.4e+18, "conduction_bottom_at": "Γ", "distance_to_the_next_conduction_band_eV": 1.09, "hole_mass_mₑ": 0.63, "hole_masses_by_direction_mₑ": {"in the ab plane": 0.42, "along c": "over 50"}, "hole_density_of_states_mass_mₑ": 1.6, "effective_density_of_valence_states_at_300_K_per_cm3": 4.9e+19, "valence_top_at": "Γ", "distance_to_the_next_valence_band_eV": 0.0}, "ground_state": {"method": "r²SCAN+rVV10", "program": "dft", "energy_above_hull_meV_per_atom": 136, "magnetic_order": "none"}, "notes_on_the_results": {"notes": ["Holes, whose edge lies at Γ: 0.42 mₑ in the ab plane and 130 along c, with a harmonic mean of 0.63. Their density-of-states mass, with all bands and valleys, is 1.56 mₑ. Two bands meet at the edge, to within 5 meV.", "The gap of these bands, 0.30 eV, is well under HSE06's with spin–orbit coupling, 0.93, so a light band's mass is probably too light."], "on_the_method": {"known_error": "These bands' gap is far from HSE06's, which our tests don't cover, and a light band's mass can then be off by a factor of two or more."}}, "run_times": {"this_property": ["r²SCAN+rVV10 single point with band energies, 2 runs (10 atoms, 100 k-points): 18 s (bands at 1 k-point) and 29 s (bands at 28 k-points) on 4 vCPUs (Intel Xeon).", "r²SCAN+rVV10 single point with band energies, 5 runs (10 atoms, 100 k-points): from 12 s (bands at 43 k-points) to 46 s (bands at 320 k-points) on 16 vCPUs (Intel Xeon), summing to 2.1 min.", "BoltzTraP2, band interpolation and Boltzmann transport (10 atoms, 7 bands, 207 irreducible k-points): 11 s on 4 vCPUs (AMD EPYC).", "Together these used 37 vCPU-minutes."]}}